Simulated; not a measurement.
{"material": "amorphous As₃₃Se₄₃S₂₄", "family": "selector and phase-change alloys", "design": {"base": "Se", "second": "As", "second_percent": 33, "third": "S", "third_percent": 24, "fourth": null, "fourth_percent": 0}, "nominal_atomic_percent": {"As": 33.0, "S": 24.0, "Se": 43.0}, "method": "One cell of this glass, which learned potentials quenched from the melt and DFT then relaxed. One cell's values scatter about the glass's. The melts were cooled under a load, which was chosen to bring six trial glasses near their measured densities. So fast a quench leaves more disorder than a real glass has, and the composition may really crystallise or unmix. VASP then calculated the cells in r²SCAN+rVV10 at one k-point, without spin. A cell counts as relaxed if no force is over 0.15 eV/Å. A learned potential proposes how the ions follow a strain or a field, and directions in which it slides are pinned. That can leave one cell's modulus a fifth too high. The moduli are Voigt's averages, an upper bound. Neighbours are counted within 0.4 Å of the sum of their covalent radii but not across four-membered rings, and their means are over the atoms. The mean bond length averages each kind of bond's median. The formation energy is from the elements' crystals and molecules, whose runs had their own cutoff and k-meshes, with no correction. The electrons' responses are plain r²SCAN's. The spectrum is of independent electrons on a finer mesh, with the empty bands raised by HSE06's shift. Tauc's line is fitted where α is 100,000 to 400,000 per cm. The index is at 1550 nm, from that spectrum alone. The index leaves out the defects' absorption, below the Tauc gap or under 0.25 eV in r²SCAN. A nearly gapless cell's index can be a fifth from the others'.", "check_against_measurements": {"summary": "Against measurements on chalcogenide films and glasses, this method's mean error, and its root-mean-square error in a change, were: density 3% low and 4% (32 cases, and 1 with no value); Young's modulus 14% low and 20% (32 cases); index 7% high and 11% (18 cases); dielectric constant κ 4% high and 24% (8 cases, and 2 with no value); Tauc gap 22% low and 29% (27 cases). Over amorphous materials of all sorts, they were 1% high and 2% for 50 bond lengths, and 1% high and 13% for 53 coordination numbers. Between like materials the Tauc gap did no better than predicting no change. There were too few cases to judge dielectric constant κ. No formation energy or thermal conductivity was compared.", "properties": {"density": {"bar": "met", "least_change_taken_as_resolved": "10%"}, "Young's modulus": {"bar": "missed, with an error in a change of 20%, against a bar of 13% and 44% for predicting no change", "least_change_taken_as_resolved": "22%"}, "refractive index": {"bar": "missed, with an error in a change of 11%, against a bar of 3.5% and 22% for predicting no change", "least_change_taken_as_resolved": "13%"}, "mean bond length": {"bar": "missed, with an error in a change of 2.7% among films, against a bar of 2% and 22% for predicting no change", "least_change_taken_as_resolved": "4%"}, "mean coordination number": {"bar": "missed, with an error in a change of 13% (15% among films), against a bar of 10% and 69% for predicting no change", "least_change_taken_as_resolved": "17%"}}, "failed": {"Tauc gap, between like materials": "an error in a change of 29%, against a bar of 9% and 24% for predicting no change"}}, "atoms_in_the_cell": {"As": 32, "S": 23, "Se": 42}, "density_g_per_cm3": 3.889, "youngs_modulus_gpa": 11.862, "mean_coordination": 2.33, "mean_bond_length_angstrom": 2.358, "formation_energy_ev_per_atom": -0.027, "static_dielectric_constant": 8.693, "refractive_index": 2.624, "tauc_gap_ev": 1.771, "bulk_modulus_gpa": 10.214, "shear_modulus_gpa": 4.54, "electronic_dielectric_constant": 6.629, "hse06_gap_between_levels_at_gamma_ev": 1.901, "failures": [], "structure_from_the_learned_potential": {"cubic_cell_side_angstrom": 14.166, "positions_angstrom": {"As": [[10.578, 9.544, 10.67], [4.117, 9.258, 10.344], [11.105, 1.952, 6.199], [6.981, 4.293, 7.808], [12.984, 3.998, 3.108], [12.435, 10.286, 13.181], [5.537, 10.726, 3.66], [4.864, 9.243, 0.724], [12.719, 13.387, 8.162], [13.571, 0.399, 4.217], [11.781, 4.183, 12.154], [9.567, 0.472, 9.269], [13.461, 4.428, 9.47], [14.077, 6.642, 13.375], [5.136, 1.204, 6.95], [13.318, 11.081, 5.123], [9.926, 7.812, 2.203], [10.228, 9.59, 5.522], [3.673, 11.398, 6.633], [1.386, 6.434, 8.113], [7.076, 6.733, 1.632], [7.521, 7.732, 8.337], [2.715, 5.094, 0.84], [2.888, 0.555, 0.373], [9.86, 12.07, 0.444], [4.158, 2.79, 2.978], [1.796, 8.687, 5.427], [11.217, 6.953, 8.203], [1.889, 0.108, 7.754], [3.944, 6.347, 11.757], [7.612, 13.997, 2.106], [0.595, 3.179, 13.786]], "S": [[0.817, 4.287, 7.773], [13.869, 6.676, 9.647], [10.734, 12.703, 8.963], [9.166, 6.149, 0.86], [2.416, 2.11, 12.951], [3.019, 1.934, 7.075], [0.993, 4.916, 12.336], [5.292, 2.582, 1.017], [2.286, 1.673, 2.28], [11.41, 5.108, 4.312], [11.469, 2.493, 2.404], [10.422, 9.186, 12.914], [9.525, 0.057, 0.898], [3.547, 5.012, 2.92], [4.46, 6.174, 13.982], [4.561, 11.005, 11.709], [0.364, 9.547, 3.927], [10.433, 7.305, 10.313], [8.462, 4.724, 11.448], [7.051, 8.704, 0.484], [5.937, 3.055, 9.435], [11.531, 14.158, 5.149], [0.367, 7.117, 6.195]], "Se": [[4.636, 8.557, 3.072], [9.676, 3.109, 12.549], [2.333, 8.174, 11.573], [1.185, 6.905, 1.253], [7.448, 13.456, 9.531], [7.984, 10.597, 3.382], [11.855, 7.114, 3.513], [2.547, 11.906, 11.479], [6.828, 0.648, 11.328], [12.399, 1.615, 8.23], [6.391, 4.125, 11.367], [1.617, 10.295, 7.269], [6.847, 9.585, 6.928], [8.121, 7.392, 3.721], [13.958, 13.391, 10.305], [7.265, 3.338, 1.651], [7.842, 1.865, 3.382], [12.216, 5.385, 0.09], [2.881, 12.979, 4.964], [6.521, 13.291, 13.148], [12.192, 9.898, 6.92], [5.805, 7.848, 11.339], [5.671, 6.348, 7.664], [8.082, 11.618, 12.935], [8.274, 12.82, 4.106], [5.734, 3.364, 5.97], [12.856, 0.858, 1.942], [11.358, 10.947, 3.744], [8.851, 10.779, 7.219], [12.902, 2.117, 12.566], [8.941, 1.19, 7.05], [11.247, 4.565, 8.443], [1.26, 1.01, 9.886], [4.994, 13.984, 4.866], [3.729, 12.89, 8.517], [4.994, 11.589, 1.484], [0.818, 13.446, 0.228], [13.996, 2.649, 4.899], [1.591, 11.358, 13.598], [12.982, 9.998, 10.855], [11.689, 12.581, 13.138], [9.183, 6.771, 6.859]]}}, "structure_relaxed_by_dft": {"cubic_cell_side_angstrom": 14.018, "positions_angstrom": {"As": [[10.507, 9.451, 10.658], [4.245, 8.997, 10.223], [11.002, 1.863, 6.215], [6.709, 4.557, 8.047], [12.914, 3.812, 3.135], [12.346, 10.366, 13.102], [5.544, 10.576, 3.515], [4.685, 9.115, 0.661], [12.824, 13.243, 8.065], [13.392, 0.168, 4.145], [11.522, 4.114, 12.05], [9.576, 0.121, 9.261], [13.272, 4.306, 9.337], [13.729, 6.595, 13.187], [5.286, 1.307, 6.894], [13.398, 10.917, 5.046], [9.851, 7.666, 2.154], [10.255, 9.528, 5.19], [3.69, 11.399, 6.518], [1.454, 6.209, 7.968], [7.002, 6.623, 1.512], [7.392, 7.995, 8.07], [2.41, 5.108, 0.947], [2.854, 0.548, 0.429], [9.766, 12.185, 0.316], [3.744, 2.8, 3.246], [2.02, 8.668, 5.471], [11.051, 6.891, 8.227], [2.057, 0.267, 7.744], [3.803, 6.087, 11.75], [7.516, 0.006, 2.074], [0.449, 3.154, 13.712]], "S": [[0.632, 4.147, 7.541], [13.811, 6.522, 9.524], [10.87, 12.338, 8.697], [9.092, 6.093, 0.706], [2.378, 2.181, 12.948], [3.194, 2.104, 7.062], [0.877, 4.874, 12.242], [5.085, 2.595, 1.425], [2.055, 1.517, 2.334], [11.377, 5.001, 4.327], [11.346, 2.367, 2.435], [10.335, 9.219, 12.914], [9.345, 0.314, 0.728], [3.062, 5.0, 3.091], [4.256, 6.06, 14.007], [4.716, 10.761, 11.593], [0.677, 9.468, 3.842], [10.271, 7.212, 10.34], [8.011, 4.659, 11.686], [6.926, 8.641, 0.431], [5.329, 3.373, 9.422], [11.38, 13.901, 5.186], [0.56, 7.04, 6.056]], "Se": [[4.617, 8.381, 3.003], [9.426, 3.014, 12.426], [2.358, 8.047, 11.361], [1.001, 7.044, 1.181], [7.542, 12.815, 9.398], [7.944, 10.546, 2.891], [11.798, 6.977, 3.456], [2.757, 11.718, 11.22], [6.604, 0.445, 10.73], [12.256, 1.565, 8.295], [6.035, 3.814, 11.555], [1.634, 10.329, 7.248], [6.835, 9.737, 6.493], [8.049, 7.103, 3.637], [0.01, 13.212, 10.232], [6.939, 3.495, 2.156], [7.823, 1.82, 3.615], [12.042, 5.207, 0.197], [2.926, 13.082, 4.914], [6.39, 13.35, 12.913], [12.183, 9.605, 6.672], [5.768, 7.37, 11.179], [5.553, 6.59, 7.371], [7.858, 11.61, 12.846], [8.314, 12.637, 3.88], [5.939, 3.517, 6.014], [12.638, 0.69, 1.885], [11.512, 10.873, 3.515], [8.872, 10.854, 6.79], [12.683, 2.038, 12.404], [8.885, 1.023, 7.112], [10.994, 4.507, 8.419], [1.411, 1.067, 9.911], [5.054, 0.02, 4.735], [3.942, 12.879, 8.4], [4.727, 11.451, 1.433], [0.83, 13.223, 0.053], [13.918, 2.365, 4.899], [1.655, 11.161, 13.295], [12.945, 9.818, 10.837], [11.511, 12.626, 12.731], [9.064, 6.835, 6.784]]}}, "run_times": ["melt and quench on a learned NEP in LAMMPS, and an anneal on PET-MAD-S 1.6, 6 runs (97 to 103 atoms): 788 to 1,742 s each on 4 vCPUs (AMD EPYC, Intel Xeon).", "r²SCAN+rVV10 relaxation in VASP, 6 runs (97 to 103 atoms): 522 to 2,238 s each on 16 vCPUs (AMD EPYC, Intel Xeon).", "r²SCAN response to a field in VASP, 4 runs (97 to 103 atoms): 1,265 to 3,731 s each on 16 vCPUs (AMD EPYC, Intel Xeon).", "r²SCAN+rVV10 force constants in VASP, 4 runs (97 to 103 atoms): 603 to 763 s each on 16 vCPUs (AMD EPYC, Intel Xeon).", "r²SCAN+rVV10 elastic constants in VASP, 6 runs (97 to 103 atoms): 690 to 1,670 s each on 16 vCPUs (AMD EPYC, Intel Xeon).", "HSE06 levels in VASP, 4 runs (97 to 103 atoms): 146 to 267 s each on 16 vCPUs (AMD EPYC).", "r²SCAN optical spectrum in VASP, 4 runs (97 to 103 atoms): 422 to 827 s each on 16 vCPUs (AMD EPYC, Intel Xeon)."]}